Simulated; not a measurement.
{"property": "capture of carriers at a defect's level", "host": "monoclinic HfO₂", "formula": "HfO2", "space_group": "P2_1/c", "defect": "Y on a site of Hf", "symbol": "Y_Hf", "level": "(0/-1)", "series": ["Capture at the levels of Y_Hf in monoclinic HfO₂", "Capture at the (0/-1) level of Y_Hf in monoclinic HfO₂, alone and with a neighbouring defect", "Capture at the (0/-1) level of defects on a site of Hf in monoclinic HfO₂", "Capture at the (0/-1) level of Y on a cation's site, in several hosts"], "method": "Every value is calculated by DFT, and not measured, in our plane-wave PAW DFT code. Each is under its method's name: the screened hybrid HSE06; DD-r²SCAN, which is r²SCAN with a share of 1/ε∞ = 0.22 of unscreened exact exchange; the middle-range hybrid HISS; or plain r²SCAN, whose gap is too narrow. The cell has 144 sites, on r²SCAN's lattice, with one mean-value k-point and smooth cutoffs centred on 510 eV (HSE06 and HISS) and 540 eV (DD-r²SCAN and r²SCAN). Each charge's start came from a search of many sites, shapes and spins in r²SCAN and HSE06, on an earlier build. HSE06 relaxed those starts. To find two states that a downhill path joins, one charge's structure is then given the other charge and relaxed. Each method relaxed both states at those spins, and followed each along the line through the minima, with closed shells kept unpolarised. Lower electronic states were searched for at both minima's structures, and not at the other points. The points take a looser SCF tolerance than the default, which moved a test's energy by under 0.2 meV. Where the carrier leaves its orbital on the defect, the difference of the two curves is extended as a straight line. Levels have Kumagai and Oba's correction (Phys. Rev. B 89, 195205), and count from that method's own band edges. The ions beyond the cell are added, as a second vibration that a point charge displaces, to the relaxation energies, Huang–Rhys factors, light, barriers and cross-sections. Cross-sections follow Alkauskas, Yan and Van de Walle (Phys. Rev. B 90, 075202), on each method's anharmonic curves. All take HSE06's electron–phonon coupling with the bands within 26 meV of the edge, uncorrected for the cell's charge, and a point charge's Sommerfeld factor at HSE06's harmonic mean mass. That analysis is by our own code. There is no spin–orbit coupling, dispersion term, vibrational entropy or narrowing of the gap by vibrations.", "lab_check": {"result": "This kind missed most of the marks that were set before it was compared with measurements. Only its levels passed. The figures are HSE06's, mostly for Si, Ge and GaN, and no gate oxide or silicon nitride was checked.", "levels": "Passed in HSE06 and DD-r²SCAN, and missed in the other two. 55 of 57 were found, and missed by 0.13 eV on average (10% of the gap), and by up to 0.67. DD-r²SCAN's missed by 0.13, HISS's by 0.18 and r²SCAN's by 0.28. Differences within a host missed by 0.14 eV, which is 90% of their mean size, though those over 0.2 eV had the right sign in 93% of pairs. The only three in oxides (Ga₂O₃ and ZnO) were all about 0.4 eV too shallow (34 to 71% of their depth). HSE06's gaps of GaN and AlN are 8% too narrow, and the other hybrids' 5 to 16% too wide. Oxides' gaps may be further off.", "relaxation_energies": "Missed. 20 were too large by 0.17 eV on average (53% of the measured mean), as an offset and not a factor, and the other hybrids' were larger still. In GaN about 0.07 eV of that comes from how the measured ones are defined. Changes within a host were good to 28%, and those over 0.1 eV had the right sign in 96% of pairs. Ten phonon energies were 37% too low, largely as they leave out the ions beyond the cell.", "light": "Missed. All 16 energies were too low, by 0.45 eV on average (17%; DD-r²SCAN's missed by 12% and HISS's by 11%) and by up to 1.3 in ZnO, though changes over 0.2 eV within a host all had the right sign. Ten widths in GaN were within 11% on average, but their order was unreliable.", "cross_sections": "Missed badly. 30 of 44 got a value. The 16 that release under three times their relaxation energy were off by a median factor of 10, and by up to 10⁵. The other 14 were off by a median factor of about 6,000, and by up to 10¹⁰ or more, nearly all too low, as were all 7 at attractive centres.", "barriers": "Missed. The cross-sections' own had a value for only 11, which missed by 0.02 eV on average, or as much as their size. Of the 16 classical barriers on the curves, 8 were under 0.1 eV, and the rest were 0.12 to 2.3 eV. So a high barrier or a small cross-section here doesn't show that the real capture is slow."}, "known_error": "A random sample, of 69 levels of 25 defects, was repeated in HSE06 in a cell about twice as large, at one k-point. In gaps over 2 eV the levels moved by 0.3% of the gap on average, the relaxation energies by 1.5% of their mean and the barriers by 5% of theirs. In narrower gaps those were 1.3%, 7% and 27%, the last mostly in a few cases. Cross-sections typically moved under twofold, but at worst by over 10⁵ (in Ge). By the later, fuller set of those repeats, about one in nine distances between the minima, and one in seven Huang–Rhys factors, moved by 10% or more. Searching 26 crossings in all coordinates changed their barriers by about 20% of their mean, and lowered 5 by over 0.1 eV. In a small cell, VASP's HSE06 repeated 172 sums of the two relaxation energies to 0.3% of their mean in the wider gaps, and to 0.5% in the narrower. In one more it ended in another electronic state, and was 55% higher. A barrier that rests on an extended curve is rough. Searching 61 defects again, with three times the random moves, found a lower state at 7 of their 183 stable charges (4%).", "definitions": "Q is the mass-weighted distance along the straight line from the higher charge's minimum (x = 0) to the lower's (x = 1). A charge's relaxation energy is its energy at the other's structure above its own minimum. Its phonon energy is from the cell's curvature along Q about that minimum, and its Huang–Rhys factor counts the phonons in its relaxation. A barrier on the curves is the least classical energy at which the two states meet, with the carrier at its band's edge. Tunnelling or a crossing off the line can make a real activation energy far lower, and a repulsive centre's field adds to it. Marcus's is (released − λ)²/4λ, for the mean relaxation energy λ, where the two are within twofold. A capture is inverted if it releases more than the final charge's relaxation energy. Light's energies are vertical ones, between the level and that band's edge. They're given where they lie in the gap and both charges keep the carrier on the defect, and don't show that it glows. A width is at half height, for a Gaussian. It takes one vibration along the line for all those in the cell, and so is narrower than they would give wherever soft and stiff ones both take part. A cross-section is for direct capture by many phonons alone, into one final structure, and is the coefficient over √(3kT/m), with the density-of-states mass. It leaves out capture through excited or hydrogen-like states, other vibrations, Auger capture and light, so a real one can be far larger. The carrier is taken to be in its band, though many oxides trap holes by themselves. A host's atom between the sites, with an empty site beside it, has sometimes just swung aside by about 1 Å, with its bonds whole. A small v is a vacancy.", "notes_with_values_in_HSE06_unless_they_name_another_method": ["In this host HSE06 traps a hole with no defect, about 0.11 eV from its band's edge. So a defect binds one only by as much as its level is deeper than that.", "Some of these results are doubtful; see the notes after them."], "band_gap_eV": {"HSE06": 5.72, "DD-r²SCAN": 6.58, "HISS": 6.58, "r²SCAN": 4.59}, "level_above_valence_band_eV": {"HSE06": 0.49, "DD-r²SCAN": 0.97, "HISS": 1.01}, "distance_between_the_minima_u½Å": {"HSE06": 3.34, "DD-r²SCAN": 3.55, "HISS": 3.68}, "longest_move_of_an_atom_Å": {"HSE06": 0.16, "DD-r²SCAN": 0.17, "HISS": 0.18}, "part_of_each_relaxation_energy_from_ions_beyond_the_cell_eV": 0.28, "states": [{"charge": 0, "net_spin_μB": 1, "structure_in_HSE06": "One Y lies on a 7-fold site of Hf, with 7 O at 2.15 to 2.37 Å.", "relaxation_is_a_rough_one_from_an_extended_curve_in": "HSE06, DD-r²SCAN and HISS", "relaxation_energy_eV": {"HSE06": 0.97, "DD-r²SCAN": 1.21, "HISS": 1.33}, "phonon_energy_meV": {"HSE06": 24, "DD-r²SCAN": 25, "HISS": 26}, "Huang_Rhys_factor": {"HSE06": 32.0, "DD-r²SCAN": 40.0, "HISS": 43.0}}, {"charge": -1, "net_spin_μB": 0, "structure_in_HSE06": "One Y lies on a 7-fold site of Hf, with 7 O at 2.16 to 2.34 Å.", "relaxation_energy_eV": {"HSE06": 1.27, "DD-r²SCAN": 1.38, "HISS": 1.47}, "phonon_energy_meV": {"HSE06": 28, "DD-r²SCAN": 28, "HISS": 28}, "Huang_Rhys_factor": {"HSE06": 39.0, "DD-r²SCAN": 43.0, "HISS": 46.0}}], "electron_capture": {"reaction": "Y_Hf(0) + e⁻ → Y_Hf(-1)", "centre": "neutral", "energy_released_eV": {"HSE06": 5.23, "DD-r²SCAN": 5.61, "HISS": 5.56}, "barrier_on_the_curves_eV": {"HSE06": "over 2.5", "DD-r²SCAN": "over 2.5", "HISS": "over 2.5"}, "Marcus's_barrier_eV": {"HSE06": "over 2.5", "DD-r²SCAN": "over 2.5", "HISS": "over 2.5"}, "emitted_light_eV": {"HSE06": 3.96, "DD-r²SCAN": 4.23, "HISS": 4.09}, "its_width_at_0_K_eV": {"HSE06": 0.54, "DD-r²SCAN": 0.54, "HISS": 0.55}, "doubts_on_the_cross_section": "In HSE06 the capture releases over three times its relaxation energy, where one vibration gives far too little, and other routes usually take over.", "direct_multiphonon_cross_section_at_300_K_cm²": {"HSE06": "under 1e-24", "DD-r²SCAN": "under 1e-24", "HISS": "under 1e-24"}, "in_HSE06": {"coupling_eV_per_u½Å": 0.0061, "coupling_taken_at": "Y_Hf(0)", "Sommerfeld_factor_at_300_K": 1.0}}, "hole_capture": {"reaction": "Y_Hf(-1) + h⁺ → Y_Hf(0)", "centre": "attractive", "energy_released_eV": {"HSE06": 0.49, "DD-r²SCAN": 0.97, "HISS": 1.01}, "barrier_rests_on_an_extended_curve_in": "HSE06, DD-r²SCAN and HISS", "barrier_on_the_curves_eV": {"HSE06": 0.07, "DD-r²SCAN": 0.01, "HISS": 0.02}, "Marcus's_barrier_eV": {"HSE06": 0.09, "DD-r²SCAN": 0.02, "HISS": 0.03}, "absorbed_light_that_frees_the_carrier_eV": {"HSE06": 1.76, "DD-r²SCAN": 2.35, "HISS": 2.48}, "doubts_on_the_cross_section": "A value over 1.4e-14 cm² passes what s-wave scattering allows at 300 K, so it only shows that the capture is very fast.", "direct_multiphonon_cross_section_at_300_K_cm²": {"HSE06": 2.5e-13, "DD-r²SCAN": 1.9e-12, "HISS": 1.5e-12}, "its_range_among_the_hybrids_in_decades": 0.9, "in_HSE06": {"coupling_eV_per_u½Å": 0.068, "coupling_taken_at": "Y_Hf(0)", "Sommerfeld_factor_at_300_K": 15.0, "coefficient_at_300_K_cm³_per_s": 1.7e-06, "cross_section_cm²": {"150 K": 2.4e-13, "450 K": 2.5e-13}, "its_activation_energy_near_300_K_eV": 0.0}}, "agreement_between_methods": {"the_level_lies": {"in the gap's lower half": "HSE06, DD-r²SCAN and HISS"}, "the_lower_barrier_on_the_curves_is": {"the hole's": "HSE06, DD-r²SCAN and HISS"}, "the_electron's_capture_is": {"inverted": "HSE06, DD-r²SCAN and HISS"}, "the_hole's_capture_is": {"not inverted": "HSE06, DD-r²SCAN and HISS"}, "range_of_λ_among_the_hybrids_as_percent_of_its_mean": 22}, "atoms_in_HSE06": {"orbital_that_takes_the_carrier": "By Löwdin's projections at x = 0.5 and one k-point, which can make like atoms differ, it has 52% on O7 (mostly p), 10% on O9 (mostly p) and 8% on O8 (mostly p), and 7% on the half of the atoms that is furthest from the defect.", "bonds_and_near_distances_that_change_most_Å_from_0_to_-1": ["Hf2–O7 2.156 → 2.008", "O13–Hf2 2.121 → 2.252", "Hf1–O7 2.145 → 2.028", "O7–Y1 2.369 → 2.264", "O10–Hf1 2.109 → 2.212", "O12–Hf1 2.155 → 2.237"], "columns": "atom | place at x = 0, in Å from the defect's middle | move to x = 1, in Å | moments at x = 0 and 1, in μB | Bader charges likewise", "nearest_atoms": ["Y1 | 0.00 0.00 0.00 | 0.01 0.03 -0.04 | 0.01 0.00 | 2.26 2.26", "O1 | -1.19 1.67 0.66 | -0.01 0.00 0.04 | 0.02 0.00 | -1.36 -1.37", "O2 | -1.84 -1.07 -0.41 | 0.01 0.02 0.03 | 0.01 0.00 | -1.37 -1.37", "O3 | 0.73 -1.50 1.45 | 0.00 0.01 -0.01 | 0.00 0.00 | -1.41 -1.42", "O4 | 1.59 1.23 -1.13 | 0.06 0.00 0.03 | 0.01 0.00 | -1.42 -1.42", "O5 | 1.15 -1.54 -1.29 | 0.02 -0.02 0.00 | 0.01 0.00 | -1.41 -1.41", "O6 | 1.19 1.14 1.64 | 0.00 0.01 0.01 | 0.00 0.00 | -1.41 -1.42", "O7 | -0.85 0.78 -2.07 | 0.07 -0.04 0.02 | 0.74 0.00 | -0.88 -1.36", "Hf1 | -2.60 -0.44 -2.24 | 0.15 0.07 0.01 | 0.00 0.00 | 2.75 2.76", "Hf2 | 0.54 2.30 -2.71 | -0.10 -0.09 0.04 | 0.00 0.00 | 2.76 2.76", "O8 | -1.25 -1.78 -2.96 | -0.03 -0.10 0.01 | 0.06 0.00 | -1.34 -1.36", "O9 | -1.28 3.22 -2.88 | 0.01 0.10 -0.08 | 0.09 0.00 | -1.32 -1.36", "O10 | -4.14 -1.51 -1.27 | 0.04 0.02 0.00 | 0.00 0.00 | -1.40 -1.41", "O11 | -0.27 1.58 -4.57 | -0.01 0.01 -0.03 | 0.01 0.00 | -1.35 -1.36", "O12 | -3.62 -1.43 -3.86 | 0.03 0.03 0.00 | 0.00 0.00 | -1.41 -1.41", "O13 | 1.53 3.77 -3.87 | 0.00 0.00 0.00 | 0.00 0.00 | -1.41 -1.41"]}, "curves_in_HSE06": {"columns": "x | Q in u½Å | the cell's energy in eV above its own minimum, of Y_Hf(0) | of Y_Hf(-1). Brackets mark a point that the curve leaves out, as one charge's electrons are changing their state there or before it, and a dash one that wasn't obtained.", "points": ["-1.71 | -5.71 | 2.607 | 6.818", "-1.27 | -4.24 | 1.406 | 4.829", "-0.84 | -2.82 | 0.609 | 3.235", "-0.44 | -1.48 | 0.163 | 2.011", "0.00 | 0.00 | 0.000 | 0.984", "0.25 | 0.83 | 0.046 | 0.561", "0.50 | 1.67 | 0.166 | 0.253", "0.75 | 2.50 | (0.292) | 0.064", "1.00 | 3.34 | (0.343) | 0.000", "1.37 | 4.58 | (0.498) | 0.147", "1.75 | 5.83 | (0.940) | 0.611", "2.12 | 7.07 | (1.713) | 1.412", "2.50 | 8.34 | – | 2.614"]}, "host_crystal": {"primitive_cell_Å": ["5.1136 0.0000 -0.0068", "0.0000 5.1816 0.0000", "-0.8647 0.0000 5.2237"], "supercell_matrix": [[-1, 2, -1], [1, 2, 1], [2, -1, -1]], "nearest_image_Å": 12.4, "means_over_directions_in_r²SCAN": {"optical_permittivity": 4.55, "static_permittivity": 17.6, "mean_longitudinal_optical_phonon_meV": 83}, "masses_of_one_band_and_valley_in_HSE06": {"electron": {"density_of_states": 1.6, "harmonic_mean": 1.3}, "hole": {"density_of_states": 3.1, "harmonic_mean": 2.7}}}, "notes_on_the_results": {"notes_with_values_in_HSE06_unless_they_name_another_method": ["The search for starts, in HSE06 or r²SCAN, met a state well under its own lowest Y_Hf(0), at this charge or another, in which the host had rearranged further or another defect had formed. That state wasn't taken as a start.", "In DD-r²SCAN the carrier changes its orbital on the defect between the minima. The curves keep to one orbital, so barriers beyond that change are less sure.", "In r²SCAN a carrier spread over the cell on relaxing, so there are no values.", "With no defect, this host traps two holes in HSE06 as an O–O bond, and this level is little deeper than that, if at all. "]}, "run_times": ["HSE06 relaxation and search for lower electronic states in our DFT code, 3 runs (144 atoms): 26 to 47 s each on one H200.", "HSE06 in our DFT code: both charges' relaxations, the points of both curves, and the searches for lower electronic states (144 atoms): 247 s on one H200.", "HSE06 relaxation of the perfect supercell, and band edges in the primitive cell, in our DFT code (144 atoms): 19 s on one H200.", "HSE06 electron–phonon couplings with the band edges in our DFT code (144 atoms): 131 s on one H200.", "DD-r²SCAN in our DFT code: both charges' relaxations, the points of both curves, and the searches for lower electronic states (144 atoms): 323 s on one H200.", "DD-r²SCAN relaxation of the perfect supercell, and band edges in the primitive cell, in our DFT code (144 atoms): 17 s on one H200.", "HISS in our DFT code: both charges' relaxations, the points of both curves, and the searches for lower electronic states (144 atoms): 325 s on one H200.", "HISS relaxation of the perfect supercell, and band edges in the primitive cell, in our DFT code (144 atoms): 49 s on one H200.", "r²SCAN in our DFT code: both charges' relaxations, the points of both curves, and the searches for lower electronic states (144 atoms): 611 s on 32 vCPUs (AMD EPYC).", "r²SCAN relaxation of the perfect supercell, and band edges in the primitive cell, in our DFT code (144 atoms): 20 s on 32 vCPUs (AMD EPYC)."]}